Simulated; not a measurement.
{"formula": "Ba3MoO6", "space_group": "C2/m", "property": "Seebeck coefficient against doping and temperature", "of": {"carriers": "electrons"}, "method": {"name": "Boltzmann equation at a constant relaxation time, on r²SCAN's bands with spin–orbit coupling", "program": "The DFT code and BoltzTraP2 26.3.1"}, "notes": ["BoltzTraP2 interpolated the bands from 184 k-points that symmetry leaves distinct, and misses further points near the edges by about 1 meV.", "Each mass is that of one parabolic band with as many electrons and the same conductivity or Seebeck coefficient.", "The values without an axis are for grains of all orientations side by side. In so low a symmetry the axes are the conductivity's principal ones, which are found anew at each doping and temperature.", "While one sign of carrier conducts, the coefficient depends on how the relaxation time changes with energy, and not on its length. The second set of values has scattering in proportion to the density of states, which in doped crystals missed measurements by more, nearly always falling short, and sometimes had the wrong sign.", "Doping only moves the Fermi level in the static crystal's bands, which is crude at 10²¹ per cm³. Phonon drag and polarons are left out, and whether the crystal can be so doped or so heated isn't calculated.", "The remaining notes are on the crystal's structure and ground state.", "The gap in r²SCAN is typically 20 to 30% too narrow, by our tests."], "caution": "Some of these results are doubtful; see the notes after them.", "values": {"net_doping_per_cm3": [1e+18, 1e+19, 1e+20, 1e+21], "seebeck_coefficient_microvolt_per_K": {"300 K": [-507, -312, -152, -65], "600 K": [-643, -446, -261, -113], "900 K": [-712, -514, -320, -144]}, "seebeck_coefficient_with_scattering_by_density_of_states_microvolt_per_K": {"300 K": [-435, -241, -73, -23], "600 K": [-538, -341, -156, -39], "900 K": [-609, -411, -220, -64]}, "seebeck_coefficient_by_axis_microvolt_per_K": {"best conducting": {"300 K": [-504, -309, -146, -63], "600 K": [-634, -437, -252, -109], "900 K": [-705, -507, -314, -141]}, "second": {"300 K": [-504, -310, -148, -63], "600 K": [-637, -440, -255, -110], "900 K": [-707, -509, -315, -141]}, "third": {"300 K": [-520, -327, -176, -72], "600 K": [-672, -475, -288, -122], "900 K": [-733, -535, -339, -154]}}, "conductivity_over_relaxation_time_1e18_per_ohm_m_s": {"300 K": [0.029, 0.29, 2.8, 24], "600 K": [0.026, 0.26, 2.6, 22], "900 K": [0.022, 0.22, 2.1, 18]}, "conductivity_over_relaxation_time_by_axis_1e18_per_ohm_m_s": {"best conducting": {"300 K": [0.042, 0.41, 3.9, 30], "600 K": [0.035, 0.35, 3.4, 27], "900 K": [0.028, 0.28, 2.8, 23]}, "second": {"300 K": [0.032, 0.31, 3.0, 24], "600 K": [0.027, 0.27, 2.6, 21], "900 K": [0.022, 0.22, 2.1, 18]}, "third": {"300 K": [0.015, 0.15, 1.5, 19], "600 K": [0.016, 0.16, 1.7, 17], "900 K": [0.015, 0.15, 1.5, 14]}}, "fermi_level_above_the_conduction_band_bottom_eV": {"300 K": [-0.08, -0.02, 0.06, 0.22], "600 K": [-0.24, -0.12, 0.01, 0.19], "900 K": [-0.43, -0.25, -0.06, 0.16]}, "conductivity_mass_in_electron_masses": {"300 K": [0.96, 0.96, 1.0, 1.2], "600 K": [1.1, 1.1, 1.1, 1.3], "900 K": [1.3, 1.3, 1.3, 1.6]}, "seebeck_mass_in_electron_masses": {"300 K": [1.1, 1.1, 1.3, 2.2], "600 K": [1.6, 1.6, 1.7, 2.1], "900 K": [1.8, 1.8, 1.9, 1.9]}, "highest_power_factor_over_relaxation_time_1e10_W_per_m_K2_s": {"300 K": 11, "600 K": 29, "900 K": 39}, "doping_at_that_power_factor_per_cm3": {"300 K": 6e+20, "600 K": 7e+20, "900 K": 7e+20}, "seebeck_coefficient_at_that_power_factor_microvolt_per_K": {"300 K": -82, "600 K": -136, "900 K": -166}, "with_a_coefficient_of_at_least_100_microvolt_per_K": {"highest_power_factor_over_relaxation_time_1e10_W_per_m_K2_s": {"300 K": 10}, "doping_at_that_power_factor_per_cm3": {"300 K": 4e+20}, "seebeck_coefficient_at_that_power_factor_microvolt_per_K": {"300 K": -101}}, "gap_of_these_bands_eV": 2.35}, "structure": {"cell": {"a": 10.503, "b": 6.09, "c": 6.315, "beta": 123.38}, "sites": [["Ba", "2a", 0, 0, 0], ["Ba", "4i", 0.243, 0, 0.7273], ["Mo", "2d", 0, 0.5, 0.5], ["O", "4i", 0.2956, 0, 0.1995], ["O", "8j", 0.0588, 0.277, 0.3523]], "relaxed_in": "r²SCAN", "starting_structure": "a calculated one from the Alexandria database"}, "ground_state": {"method": "r²SCAN", "program": "dft", "energy_above_hull_meV_per_atom": 26, "magnetic_order": "none"}, "notes_on_the_results": {"notes": ["The bands have a gap of 2.35 eV, against a gap of 2.36 eV without spin–orbit coupling.", "Within 0.3 eV of their bottom, the conduction bands have minima at the zone-boundary point k = (1, 0, 0) (one valley) and at the zone-boundary point k = (0.5, 0.5, −0.5) (2 valleys, 0.11 eV higher). Here k is in the reciprocal axes of the conventional cell. Valleys with a barrier of under 15 meV between them count as one.", "The highest power factor is sought among the dopings of 10¹⁷ to 10²¹ per cm³ that give the coefficient the carriers' own sign, and leave the Fermi level within 0.5 eV of the gap. At 300 K its coefficient is under 100 μV/K in size, so the carriers' own conduction of heat would leave a poor thermoelectric."], "on_the_method": {"known_error": "In our only tests with gaps over 1 eV in r²SCAN, on three oxides and TiCoSb, whose gaps reach 2.2 eV, it fell short of all 14 measured coefficients, typically by a third."}}, "run_times": {"this_property": ["r²SCAN+SOC single point with band energies, 3 runs (10 atoms, 60 k-points): from 8 s (bands at 5 k-points) to 24 s (bands at 151 k-points) on 16 vCPUs (AMD EPYC), summing to 46 s.", "BoltzTraP2, band interpolation and Boltzmann transport (10 atoms, 12 bands, 184 irreducible k-points): 9 s on 4 vCPUs (AMD EPYC).", "BoltzTraP2, band interpolation and search for valleys (10 atoms, 12 bands, 184 irreducible k-points): 4 s on 4 vCPUs (AMD EPYC).", "Together these used 13 vCPU-minutes."]}}